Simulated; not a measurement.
{"material": "amorphous Hf₀.₆Mg₀.₄O₁.₆ on monolayer MoTe₂", "family": "amorphous insulators on monolayer channels", "design": {"channel": "MoTe2", "host": "Hf", "guest": "Mg", "share": 0.4, "nitrogen": 0}, "what": "one periodic stack of amorphous Hf₀.₆Mg₀.₄O₁.₆ and monolayer MoTe₂, with two interfaces", "formula": "Hf34Mg23Mo12H8O95Te24", "method": "A stack is periodic, with one perfect trigonal prismatic sheet of 12 formula units between the two faces of a film of the insulator. The film was melted and quenched alone by the learned potential PET-MAD, with every mass set to 25 u, and four hydrogens on each face, which extra anions balance (two H₂O in an oxide). Restraints kept it within 21 Å, the anions apart, and each hydrogen on an anion near its face. That potential, with D3's dispersion, laid the sheet on the film and set the stack's height. Then r²SCAN+rVV10 relaxed its atoms for up to about eight steps at Γ, and r²SCAN at one other k-point lined up the sheet and the film's middle by the potentials at their atoms. The insulator's edges are medians over 6 cells of the glass alone, which PET-MAD quenched and r²SCAN relaxed. They are from PBE0 with 1/ε∞ of exact exchange, in one snapshot of PET-MAD's zero-point and 300 K vibrations. The sheet is cut from the 2H crystal, as r²SCAN+rVV10 relaxes that. Its edges are the free sheet's in HSE06, each moved as spin–orbit coupling moves r²SCAN's. The code is our DFT code, but for the crystal, the spin–orbit shifts and the glass's ε∞, which are VASP's.", "check_against_measurements": {"summary": "This method failed its check, against 20 barriers for holes by photoemission on MoS₂ and WS₂ of one or more layers. A change of insulator was 1.31 eV off (root mean square), where 0.5 was allowed and predicting no change gives 1.28. The values were 1.0 eV off, and the worst, one each of TiO₂ and ZnO, 2.5 eV. Three changes of channel on silica were 0.95 eV off, against 0.57. Six conduction edges by internal photoemission were from 0.4 eV too low to 1.4 eV too high. These figures are from before hydrogen was tethered to the anions in the melt. The channel's gap, which the barrier for electrons subtracts, is unchecked, as are the density, the permittivity and the bonds.", "properties": {}}, "caveats": ["The barriers rest on the dipoles of the film's faces, which the potential and the assumed amount of hydrogen set, and the standard errors leave that out. The potential feels no long-range field, and nothing keeps a film unpolarised. So a stack's barriers are for the film's middle, between faces whose own can differ by 2 eV. An insulator that is grown on a sheet may meet it quite differently, and its screening of the sheet's gap isn't included.", "A stack has a gap if r²SCAN gives it over 0.3 eV at its one k-point. The others are averaged in, and the mean is unsound if they are the majority.", "By our own rule, a cell is partly crystallised if its cations' strongest Bragg peak is over half a perfect crystal's. Glassy ones have 0.15 to 0.4 of it, and some lie between.", "The hybrid's gaps of these glasses can miss those of real films by about 2 eV either way. Silica's is 9.9 eV against a measured 8.9 (Afanas'ev and Stesmans, 2000).", "The quick quench leaves defects in some films, such as molecules of water, or silicon with under four anions."], "this_stack": {"electron_barrier_ev": 2.516, "hole_barrier_ev": 2.349, "r2scan_gap_at_one_k_point_ev": 1.504}, "mean_of_all_stacks": {"electron_barrier_ev": 2.439, "hole_barrier_ev": 2.426, "percent_with_a_gap": 100.0}, "partly_crystallised": false, "strongest_bragg_peak_of_the_cations": 0.207, "closest_pair_across_without_hydrogen": {"atoms": "Te–O", "angstrom": 3.13}, "hydrogens_on_no_anion": 0, "quench_ps": 14.1, "structure_from_learned_potential": {"lattice_angstrom": [[12.271, 0.0, 0.0], [-6.135, 10.627, 0.0], [0.0, 0.0, 24.183]], "sites_fractional": [["Mo", 0.1617, 0.67, 0.0684], ["Te", 0.8265, 0.3336, 0.9949], ["Te", 0.8286, 0.3354, 0.1425], ["Mo", 0.3273, 0.0021, 0.0676], ["Te", 0.9951, 0.6674, 0.9932], ["Te", 0.9945, 0.6707, 0.1422], ["Mo", 0.163, 0.1702, 0.0663], ["Te", 0.828, 0.8355, 0.9922], ["Te", 0.8282, 0.8357, 0.139], ["Mo", 0.3287, 0.503, 0.0681], ["Te", 0.9959, 0.1712, 0.9925], ["Te", 0.997, 0.1705, 0.1404], ["Mo", 0.4962, 0.8368, 0.068], ["Te", 0.1623, 0.5038, 0.9937], ["Te", 0.1621, 0.503, 0.1422], ["Mo", 0.4961, 0.3367, 0.0683], ["Te", 0.1628, 0.0025, 0.9921], ["Te", 0.1597, 0.0029, 0.1408], ["Mo", 0.6609, 0.668, 0.0666], ["Te", 0.332, 0.3383, 0.9935], ["Te", 0.3276, 0.3354, 0.1419], ["Mo", 0.8287, 0.0039, 0.0664], ["Te", 0.4944, 0.6695, 0.9932], ["Te", 0.4963, 0.6694, 0.142], ["Mo", 0.6617, 0.1669, 0.0686], ["Te", 0.3285, 0.8356, 0.9937], ["Te", 0.3293, 0.8371, 0.1424], ["Mo", 0.8281, 0.5025, 0.0684], ["Te", 0.4954, 0.1685, 0.9942], ["Te", 0.4948, 0.1682, 0.1418], ["Mo", 0.9956, 0.8359, 0.0662], ["Te", 0.6621, 0.5011, 0.9933], ["Te", 0.662, 0.5043, 0.1425], ["Mo", 0.9958, 0.337, 0.0679], ["Te", 0.6606, 0.0018, 0.9929], ["Te", 0.6642, 0.0018, 0.1427], ["Hf", 0.5735, 0.0121, 0.5757], ["Hf", 0.2656, 0.1389, 0.3074], ["O", 0.1237, 0.5376, 0.7288], ["Hf", 0.5279, 0.8762, 0.3496], ["O", 0.6052, 0.166, 0.8214], ["O", 0.9188, 0.5338, 0.3747], ["Mg", 0.5774, 0.3519, 0.6567], ["O", 0.632, 0.0016, 0.6546], ["O", 0.52, 0.0157, 0.3919], ["O", 0.8434, 0.1389, 0.4596], ["Hf", 0.0514, 0.7082, 0.4114], ["O", 0.1032, 0.5999, 0.4599], ["O", 0.244, 0.0135, 0.3754], ["O", 0.8184, 0.8686, 0.4926], ["Hf", 0.3683, 0.988, 0.4369], ["Hf", 0.8746, 0.0563, 0.5243], ["O", 0.2872, 0.6275, 0.6423], ["Mg", 0.0327, 0.2418, 0.8555], ["Mg", 0.4378, 0.3288, 0.4022], ["Hf", 0.1925, 0.1503, 0.7874], ["Hf", 0.4685, 0.2382, 0.5245], ["Mg", 0.5816, 0.6172, 0.6486], ["Hf", 0.5728, 0.5251, 0.5186], ["O", 0.0715, 0.0514, 0.3237], ["Mg", 0.497, 0.6119, 0.3827], ["O", 0.6797, 0.8563, 0.771], ["Hf", 0.2471, 0.5941, 0.4245], ["O", 0.4082, 0.8824, 0.296], ["O", 0.8049, 0.7332, 0.2666], ["O", 0.1595, 0.1913, 0.8696], ["O", 0.9598, 0.8264, 0.6836], ["O", 0.3396, 0.52, 0.7661], ["Mg", 0.3494, 0.595, 0.5702], ["Mg", 0.7027, 0.8826, 0.6852], ["O", 0.719, 0.0267, 0.3328], ["Hf", 0.0164, 0.8281, 0.7652], ["Hf", 0.1964, 0.3501, 0.353], ["O", 0.633, 0.4131, 0.394], ["O", 0.9644, 0.9965, 0.581], ["O", 0.6491, 0.397, 0.5032], ["Mg", 0.9779, 0.3123, 0.4717], ["O", 0.9476, 0.6085, 0.6795], ["O", 0.1497, 0.4923, 0.3528], ["O", 0.2152, 0.2166, 0.405], ["Hf", 0.7393, 0.8106, 0.4171], ["Mg", 0.2772, 0.8361, 0.7703], ["O", 0.2395, 0.8052, 0.6877], ["O", 0.4128, 0.3722, 0.4805], ["Mg", 0.0277, 0.5339, 0.7997], ["O", 0.9946, 0.3036, 0.6846], ["O", 0.171, 0.9758, 0.8203], ["O", 0.3997, 0.0354, 0.7474], ["O", 0.8968, 0.9697, 0.3909], ["O", 0.9876, 0.2499, 0.3407], ["O", 0.6168, 0.1629, 0.2784], ["O", 0.0514, 0.4685, 0.5933], ["O", 0.8554, 0.399, 0.7598], ["Hf", 0.7891, 0.5051, 0.7291], ["Hf", 0.7893, 0.2558, 0.8175], ["O", 0.9054, 0.6092, 0.4718], ["Hf", 0.3059, 0.0143, 0.6737], ["O", 0.5026, 0.3768, 0.5825], ["O", 0.3791, 0.2673, 0.8046], ["O", 0.6225, 0.8797, 0.4266], ["O", 0.3515, 0.645, 0.492], ["O", 0.2572, 0.9589, 0.5078], ["O", 0.0419, 0.2411, 0.5265], ["O", 0.1523, 0.7067, 0.5781], ["O", 0.4368, 0.8397, 0.7506], ["O", 0.5941, 0.3742, 0.7419], ["Mg", 0.7519, 0.347, 0.5676], ["Hf", 0.1446, 0.3864, 0.7476], ["O", 0.4526, 0.4496, 0.6728], ["O", 0.6853, 0.9458, 0.5439], ["O", 0.2867, 0.0171, 0.263], ["O", 0.4533, 0.8114, 0.5794], ["Hf", 0.8571, 0.6427, 0.3182], ["O", 0.0481, 0.7533, 0.3282], ["O", 0.5241, 0.7303, 0.6859], ["O", 0.5785, 0.6008, 0.7821], ["O", 0.8605, 0.532, 0.5816], ["O", 0.2808, 0.1875, 0.5497], ["Hf", 0.011, 0.0094, 0.6617], ["O", 0.1277, 0.2002, 0.6387], ["Mg", 0.5592, 0.0224, 0.7654], ["O", 0.749, 0.4659, 0.2872], ["Hf", 0.3186, 0.2992, 0.6286], ["O", 0.1007, 0.7291, 0.7925], ["O", 0.233, 0.2793, 0.2869], ["O", 0.8534, 0.1498, 0.848], ["Mg", 0.5063, 0.813, 0.4916], ["Hf", 0.4123, 0.8016, 0.6623], ["O", 0.8755, 0.3838, 0.4983], ["Hf", 0.7803, 0.4352, 0.4405], ["O", 0.6, 0.6402, 0.4509], ["Mg", 0.2391, 0.8706, 0.3202], ["O", 0.8786, 0.997, 0.248], ["O", 0.1696, 0.9921, 0.6207], ["Hf", 0.8007, 0.1889, 0.6729], ["Hf", 0.085, 0.0159, 0.4052], ["Hf", 0.0064, 0.5712, 0.5367], ["O", 0.2556, 0.3963, 0.5741], ["O", 0.2445, 0.803, 0.4022], ["O", 0.1512, 0.0212, 0.7237], ["O", 0.2577, 0.2979, 0.726], ["O", 0.705, 0.5417, 0.6623], ["Hf", 0.6376, 0.3141, 0.3282], ["O", 0.7646, 0.2907, 0.382], ["Hf", 0.2158, 0.2775, 0.4919], ["O", 0.404, 0.7036, 0.3796], ["O", 0.7434, 0.6502, 0.5473], ["Hf", 0.1164, 0.9734, 0.5431], ["O", 0.9914, 0.7926, 0.5602], ["O", 0.7463, 0.7762, 0.6363], ["Mg", 0.96, 0.3993, 0.35], ["O", 0.4003, 0.1991, 0.6592], ["O", 0.7449, 0.1294, 0.7501], ["Hf", 0.493, 0.71, 0.7752], ["O", 0.4457, 0.7354, 0.8508], ["O", 0.3769, 0.4468, 0.3714], ["O", 0.7242, 0.2929, 0.6498], ["Mg", 0.4946, 0.2097, 0.7832], ["Hf", 0.0573, 0.3083, 0.6048], ["O", 0.0823, 0.4026, 0.8194], ["Mg", 0.8828, 0.7456, 0.496], ["O", 0.4499, 0.2504, 0.3276], ["O", 0.4575, 0.9445, 0.4999], ["O", 0.0505, 0.1863, 0.7787], ["Mg", 0.4491, 0.0301, 0.2529], ["Mg", 0.7084, 0.1055, 0.4079], ["Hf", 0.1165, 0.6201, 0.6593], ["Mg", 0.6994, 0.7884, 0.561], ["Hf", 0.442, 0.4261, 0.7553], ["O", 0.8121, 0.7, 0.3851], ["O", 0.0365, 0.8522, 0.4458], ["O", 0.4049, 0.9683, 0.6196], ["O", 0.1658, 0.3956, 0.4462], ["Mg", 0.7512, 0.7468, 0.7913], ["O", 0.5869, 0.179, 0.5536], ["Hf", 0.9004, 0.0683, 0.3239], ["O", 0.8854, 0.4307, 0.8608], ["O", 0.0809, 0.0795, 0.4838], ["O", 0.9182, 0.8999, 0.7975], ["O", 0.4384, 0.1749, 0.4471], ["O", 0.8619, 0.1732, 0.5926], ["O", 0.8734, 0.0295, 0.6939], ["Mg", 0.856, 0.0328, 0.7803], ["O", 0.5241, 0.6227, 0.5696], ["Mg", 0.306, 0.8517, 0.5526], ["Hf", 0.8587, 0.6854, 0.6225], ["O", 0.8434, 0.6559, 0.7752], ["O", 0.6275, 0.7565, 0.3377], ["H", 0.6717, 0.7436, 0.3071], ["H", 0.6653, 0.1237, 0.2908], ["H", 0.9577, 0.0119, 0.2334], ["H", 0.8367, 0.8209, 0.2574], ["H", 0.2245, 0.2167, 0.8969], ["H", 0.9021, 0.4386, 0.8998], ["H", 0.4062, 0.6769, 0.8805], ["H", 0.1553, 0.9596, 0.8593]]}, "structure_after_r2scan": {"lattice_angstrom": [[12.271, 0.0, 0.0], [-6.135, 10.627, 0.0], [0.0, 0.0, 24.183]], "sites_fractional": [["Mo", 0.1202, 0.6726, 0.0671], ["Te", 0.7879, 0.3406, 0.9953], ["Te", 0.7916, 0.342, 0.1407], ["Mo", 0.2892, 0.0115, 0.068], ["Te", 0.9564, 0.6745, 0.9919], ["Te", 0.957, 0.6757, 0.1428], ["Mo", 0.1229, 0.1741, 0.0671], ["Te", 0.7896, 0.8411, 0.9932], ["Te", 0.7871, 0.8406, 0.1379], ["Mo", 0.2908, 0.5126, 0.0674], ["Te", 0.9607, 0.1782, 0.9918], ["Te", 0.9586, 0.1789, 0.141], ["Mo", 0.4617, 0.8428, 0.0667], ["Te", 0.1257, 0.511, 0.9916], ["Te", 0.1237, 0.5092, 0.1423], ["Mo", 0.4631, 0.3432, 0.0682], ["Te", 0.1238, 0.0085, 0.9924], ["Te", 0.1218, 0.0086, 0.143], ["Mo", 0.6189, 0.6695, 0.0661], ["Te", 0.2945, 0.3443, 0.9954], ["Te", 0.2922, 0.343, 0.141], ["Mo", 0.7914, 0.0136, 0.0658], ["Te", 0.4562, 0.6751, 0.9918], ["Te", 0.458, 0.6757, 0.1421], ["Mo", 0.621, 0.1708, 0.0675], ["Te", 0.2905, 0.8432, 0.9944], ["Te", 0.2912, 0.8419, 0.1398], ["Mo", 0.79, 0.512, 0.0677], ["Te", 0.4566, 0.1748, 0.993], ["Te", 0.4578, 0.1734, 0.1423], ["Mo", 0.959, 0.8408, 0.0669], ["Te", 0.6238, 0.5063, 0.9916], ["Te", 0.6252, 0.5106, 0.1435], ["Mo", 0.9615, 0.3442, 0.0664], ["Te", 0.6239, 0.0094, 0.9909], ["Te", 0.6258, 0.0082, 0.1423], ["Hf", 0.5823, 0.011, 0.5759], ["Hf", 0.2743, 0.1364, 0.308], ["O", 0.1318, 0.5349, 0.7294], ["Hf", 0.537, 0.8747, 0.3483], ["O", 0.6149, 0.1657, 0.8233], ["O", 0.9273, 0.5309, 0.3745], ["Mg", 0.585, 0.3497, 0.6577], ["O", 0.6436, 0.0008, 0.6539], ["O", 0.5271, 0.013, 0.3905], ["O", 0.8546, 0.1375, 0.4593], ["Hf", 0.059, 0.7056, 0.4112], ["O", 0.1133, 0.6006, 0.4607], ["O", 0.2522, 0.011, 0.3754], ["O", 0.8279, 0.8673, 0.4924], ["Hf", 0.3768, 0.9865, 0.4368], ["Hf", 0.8841, 0.055, 0.5249], ["O", 0.2958, 0.6255, 0.6427], ["Mg", 0.0415, 0.2395, 0.8551], ["Mg", 0.4481, 0.3271, 0.4025], ["Hf", 0.2004, 0.1482, 0.7884], ["Hf", 0.478, 0.2372, 0.525], ["Mg", 0.5898, 0.6144, 0.6487], ["Hf", 0.5819, 0.5245, 0.5191], ["O", 0.0812, 0.0504, 0.324], ["Mg", 0.5071, 0.6106, 0.3827], ["O", 0.6845, 0.8531, 0.7727], ["Hf", 0.2569, 0.5953, 0.4244], ["O", 0.4166, 0.8804, 0.2946], ["O", 0.8172, 0.7346, 0.266], ["O", 0.166, 0.1882, 0.8712], ["O", 0.9693, 0.8256, 0.684], ["O", 0.3476, 0.5184, 0.7643], ["Mg", 0.3585, 0.5942, 0.5703], ["Mg", 0.7102, 0.8809, 0.686], ["O", 0.729, 0.0236, 0.3313], ["Hf", 0.0252, 0.8254, 0.7657], ["Hf", 0.2073, 0.349, 0.3533], ["O", 0.6424, 0.4129, 0.3943], ["O", 0.9735, 0.9952, 0.5816], ["O", 0.6579, 0.3949, 0.5035], ["Mg", 0.9881, 0.3106, 0.4717], ["O", 0.9567, 0.6074, 0.6801], ["O", 0.16, 0.4915, 0.3529], ["O", 0.224, 0.2151, 0.4051], ["Hf", 0.7485, 0.8107, 0.4173], ["Mg", 0.2896, 0.8238, 0.7739], ["O", 0.2486, 0.803, 0.6897], ["O", 0.4219, 0.3715, 0.4806], ["Mg", 0.0374, 0.5315, 0.8012], ["O", 0.0051, 0.3026, 0.6847], ["O", 0.176, 0.9735, 0.8218], ["O", 0.4088, 0.0366, 0.7488], ["O", 0.9057, 0.9691, 0.3905], ["O", 0.9972, 0.2478, 0.3402], ["O", 0.6258, 0.1635, 0.2776], ["O", 0.0607, 0.4678, 0.5936], ["O", 0.8648, 0.3993, 0.7622], ["Hf", 0.7985, 0.5031, 0.7292], ["Hf", 0.7981, 0.2537, 0.8187], ["O", 0.9135, 0.6068, 0.4715], ["Hf", 0.3136, 0.0108, 0.6756], ["O", 0.5111, 0.3761, 0.5826], ["O", 0.3863, 0.2661, 0.8067], ["O", 0.6331, 0.8817, 0.4258], ["O", 0.3611, 0.6445, 0.4917], ["O", 0.2653, 0.9561, 0.5075], ["O", 0.0525, 0.2401, 0.5267], ["O", 0.162, 0.7067, 0.5793], ["O", 0.4538, 0.8468, 0.7457], ["O", 0.6017, 0.3735, 0.7435], ["Mg", 0.7616, 0.3465, 0.5684], ["Hf", 0.1542, 0.3849, 0.7479], ["O", 0.4627, 0.4469, 0.6741], ["O", 0.6945, 0.9448, 0.5436], ["O", 0.2933, 0.0151, 0.2625], ["O", 0.4629, 0.8103, 0.5788], ["Hf", 0.8654, 0.6412, 0.318], ["O", 0.0562, 0.7499, 0.3278], ["O", 0.531, 0.726, 0.6865], ["O", 0.5817, 0.6, 0.7866], ["O", 0.8703, 0.5311, 0.5819], ["O", 0.2896, 0.1862, 0.55], ["Hf", 0.0201, 0.0091, 0.6622], ["O", 0.1369, 0.1985, 0.6395], ["Mg", 0.5693, 0.0258, 0.7646], ["O", 0.7558, 0.465, 0.2869], ["Hf", 0.328, 0.2976, 0.6292], ["O", 0.109, 0.7256, 0.7934], ["O", 0.2426, 0.2772, 0.2871], ["O", 0.8619, 0.1474, 0.8489], ["Mg", 0.5169, 0.8128, 0.4914], ["Hf", 0.4202, 0.8006, 0.6612], ["O", 0.8855, 0.3825, 0.4983], ["Hf", 0.7895, 0.4328, 0.4411], ["O", 0.6095, 0.6415, 0.4515], ["Mg", 0.2462, 0.8668, 0.3197], ["O", 0.8976, 0.9961, 0.2466], ["O", 0.1792, 0.9912, 0.6215], ["Hf", 0.812, 0.1871, 0.673], ["Hf", 0.0926, 0.0133, 0.4056], ["Hf", 0.0166, 0.5714, 0.5373], ["O", 0.2654, 0.3959, 0.5754], ["O", 0.253, 0.7995, 0.4019], ["O", 0.1601, 0.0194, 0.7246], ["O", 0.267, 0.2955, 0.727], ["O", 0.7139, 0.5398, 0.6627], ["Hf", 0.6472, 0.3142, 0.3289], ["O", 0.7711, 0.2878, 0.3827], ["Hf", 0.2256, 0.2756, 0.4918], ["O", 0.4149, 0.7032, 0.3794], ["O", 0.752, 0.6486, 0.5477], ["Hf", 0.1258, 0.9719, 0.5441], ["O", 0.0001, 0.7903, 0.5602], ["O", 0.7548, 0.7749, 0.6371], ["Mg", 0.9709, 0.3985, 0.349], ["O", 0.4083, 0.1957, 0.659], ["O", 0.7557, 0.1305, 0.7507], ["Hf", 0.4957, 0.708, 0.7726], ["O", 0.395, 0.7355, 0.8354], ["O", 0.3875, 0.4452, 0.3713], ["O", 0.7354, 0.2927, 0.651], ["Mg", 0.5028, 0.2092, 0.7859], ["Hf", 0.0688, 0.3084, 0.6048], ["O", 0.0957, 0.402, 0.8204], ["Mg", 0.8911, 0.7435, 0.4961], ["O", 0.4591, 0.2472, 0.3278], ["O", 0.4679, 0.9448, 0.4993], ["O", 0.0582, 0.1827, 0.7788], ["Mg", 0.4577, 0.0314, 0.2543], ["Mg", 0.7173, 0.1006, 0.4078], ["Hf", 0.1256, 0.6191, 0.6602], ["Mg", 0.7087, 0.7873, 0.5615], ["Hf", 0.451, 0.4244, 0.7567], ["O", 0.8223, 0.6994, 0.385], ["O", 0.0453, 0.85, 0.4453], ["O", 0.413, 0.9658, 0.6202], ["O", 0.177, 0.3958, 0.4462], ["Mg", 0.7572, 0.7433, 0.7916], ["O", 0.5954, 0.1782, 0.5546], ["Hf", 0.9115, 0.0669, 0.3228], ["O", 0.8991, 0.4262, 0.8638], ["O", 0.0909, 0.0777, 0.484], ["O", 0.9251, 0.8963, 0.7972], ["O", 0.4461, 0.173, 0.4475], ["O", 0.8729, 0.1723, 0.5929], ["O", 0.8811, 0.028, 0.6943], ["Mg", 0.8642, 0.0298, 0.781], ["O", 0.5327, 0.6212, 0.57], ["Mg", 0.3152, 0.8502, 0.5523], ["Hf", 0.8678, 0.6843, 0.6231], ["O", 0.8501, 0.6531, 0.7754], ["O", 0.6371, 0.7551, 0.3373], ["H", 0.6836, 0.7439, 0.3069], ["H", 0.6743, 0.1237, 0.2891], ["H", 0.9802, 0.0152, 0.2342], ["H", 0.8487, 0.8228, 0.2569], ["H", 0.2366, 0.2215, 0.896], ["H", 0.922, 0.4319, 0.9021], ["H", 0.3484, 0.6718, 0.8629], ["H", 0.1583, 0.9581, 0.8607]]}, "definitions": "The barrier for holes is the channel's valence edge less the insulator's, and that for electrons is the insulator's conduction edge less the channel's. By our own rule, the glass's valence edge passes over one filled level for every 20 anions, which in oxides usually puts it 0.2 to 0.7 eV under the highest, and with nitrogen can put it further. Its conduction edge passes over up to as many empty levels that are spread over fewer than ten atoms.", "run_times": ["r²SCAN and HSE06 on the channel in our DFT code, 2 runs (3 to 12 atoms): 17 to 235 s each on 16 vCPUs (AMD EPYC, Intel Xeon).", "melt, quench and vibrations of the glass with PET-MAD, 6 runs (104 atoms): 1,534 to 2,556 s each on 4 vCPUs (AMD EPYC).", "r²SCAN relaxation of the glass in our DFT code, 6 runs (104 atoms): 89 to 651 s each on 16 vCPUs (AMD EPYC, Intel Xeon).", "levels of the glass in our DFT code, once with HSE06 and twice with dielectric-dependent PBE0, 6 runs (104 atoms): 507 to 1,567 s each on 16 vCPUs (AMD EPYC, Intel Xeon).", "melt and quench of the film with PET-MAD, 16 runs (160 atoms): 1,097 to 3,594 s each on 4 vCPUs (AMD EPYC, Intel Xeon).", "relaxation of the sheet on the film with PET-MAD and D3, 16 runs (196 atoms): 483 to 743 s each on 4 vCPUs (AMD EPYC).", "r²SCAN+rVV10 relaxation of the stack in our DFT code, 16 runs (196 atoms): 129 to 332 s each on 16 vCPUs (AMD EPYC, Intel Xeon)."]}